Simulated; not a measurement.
{"formula": "NaSrMnH6", "space_group": "F-43m", "property": "Bader charges", "method": {"name": "r²SCAN, with Bader's analysis of the density", "program": "our DFT code", "known_error": "In our tests on over 100 crystals, our DFT code's and VASP's mean charges of an element differed by 0.01 e in the median, and by about 0.3 e at most, in perchlorates, where our DFT code's match a calculation with all the electrons."}, "notes": ["A Bader charge is not an oxidation state: in a salt it's usually smaller, and in an alloy it also counts how the atoms share the space.", "Our own script averages the atoms' charges, and gives any maximum of the density on a bond between two like atoms of a non-metal or metalloid to those atoms.", "The remaining notes are on the crystal's structure and ground state.", "r²SCAN can choose the wrong magnetic order, or give one to a crystal that really has none."], "caution": "The crystal's structure or ground state is in some doubt; see the notes after the results.", "structure": {"cell": {"a": 7.4}, "sites": [["Na", "4a", 0, 0, 0], ["Sr", "4b", 0.5, 0.5, 0.5], ["Mn", "4c", 0.25, 0.25, 0.25], ["H", "24g", 0.0277, 0.25, 0.25]], "relaxed_in": "r²SCAN", "starting_structure": "a calculated one, made by putting other elements into a structure from the Materials Project or the Crystallography Open Database and relaxing it with the learned potential PET-OMat"}, "values": {"mean_charges_e": {"Na": 0.86, "Sr": 1.53, "Mn": 0.88, "H": -0.55}, "mean_basin_volumes_Å3": {"Na": 9.5, "Sr": 18.4, "Mn": 11.1, "H": 10.4}}, "ground_state": {"method": "r²SCAN", "program": "our DFT code", "energy_above_hull_meV_per_atom": 0, "magnetic_order": "antiferromagnetic"}, "notes_on_the_results": {"notes": ["The remaining notes are on the crystal's structure and ground state.", "In its magnetic order, a distortion strains the crystal by up to 2.4% and shifts atoms by up to 0.05 Å, which is averaged out in the structure that is given.", "Without a U, the gap in r²SCAN of a compound with moments on an open d shell can be several times too narrow."]}, "run_times": {"this_property": ["Our DFT code, r²SCAN single point with Bader charges (18 atoms, 245 k-points, spin-polarised): 11 s on 16 vCPUs (AMD EPYC)."]}}